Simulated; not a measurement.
{"formula": "UO", "space_group": "Fm-3m", "property": "a calculation that gave no result", "of": "relaxed structure and ground state", "method": {"name": "LAK", "program": "VASP 6.6.1", "in_general": "The crystal is relaxed with density functional theory in VASP, a plane-wave PAW code, using LAK, a meta-GGA functional, with spin. DFT starts from a learned potential's guess (PET-MAD or PET-OMat) where that lies near the starting structure, and from the starting structure too where the guess goes far. A few collinear magnetic orders are tried wherever a moment survives, and the relaxation keeps the starting symmetry unless such an order lowers it. All this is at 0 K, for perfectly ordered crystals, without zero-point energy, spin–orbit coupling, a Hubbard U or long-range dispersion forces. VASP gives the energies, forces and stresses, and our own optimiser moves the atoms and the cell, with the stress corrected for the finite cutoff.", "caveats": ["Rock-salt UO is known only with some C or N in place of O. This is the ideal pure compound."]}, "notes": ["Its times may leave out other runs that it had begun."], "structure": {"relaxed_in": null, "starting_structure": "a calculated one from the Materials Project", "before_relaxation": {"left_out_as_compressed": true, "compared_with": "the relaxed cell, which is over 3% larger"}}, "notes_on_the_results": {"notes": ["The electrons settled in another state when the bands were calculated."]}, "run_times": {"this_calculation": ["The learned potential PET-OMat, first guess at the structure, which DFT may not use (2 atoms): 12 s on 4 vCPUs (AMD EPYC).", "VASP, LAK single point, 24 runs (light settings): from 20 s (2 atoms, 432 k-points) to 7.4 min (4 atoms, 200 k-points, spin-polarised) on 4 vCPUs, summing to 57 min.", "The learned potential PET-OMat, finite-difference Hessian to precondition DFT's relaxation, 14 runs: from 8 s to 14 s (both of those: 2 atoms) on 4 vCPUs (AMD EPYC), summing to 2.4 min.", "VASP, LAK relaxation, 3 runs (2 atoms, spin-polarised): from 3.4 min (11×11×11 k-mesh, 4 steps) to 3.9 min (15×15×15 k-mesh, 3 steps) on 4 vCPUs, summing to 11 min.", "VASP, LAK relaxation, 10 runs (spin-polarised): from 2.3 min (2 atoms, 1,600 k-points, 4 steps) to 22 min (2 atoms, 3,584 k-points, 5 steps) on 16 vCPUs, summing to 91 min.", "VASP, LAK relaxation (4 atoms, 1,792 k-points, spin-polarised, 6 steps): 36 min on 32 vCPUs (AMD EPYC).", "VASP, LAK single point with band energies, 3 runs (4 atoms, 1,792 k-points, bands at 501 k-points, spin-polarised): 16 to 35 min each on 16 vCPUs (AMD EPYC), summing to 82 min.", "Together these used 70 vCPU-hours."]}}